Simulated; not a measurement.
{"formula": "Y2AlCrO6", "space_group": "P2_1/c", "property": "electric field gradients and quadrupole couplings", "method": {"name": "r²SCAN+U (U = 1 eV on Cr)", "program": "dft", "known_error": "In our tests on 74 crystals, none a known magnet or with a U, 83 quadrupole couplings lay typically 10% from the measured ones, but small ones can be far off, and in four salts with nearly degenerate d orbitals Fe's Mössbauer splittings were mostly 1.6 to 3 times too large."}, "notes": ["The gradients are for atoms at rest. Vzz is the tensor's principal value of largest size. A coupling is the size of eQVzz/h, for the isotope's tabulated quadrupole moment Q (Stone, IAEA, INDC(NDS)-0833, 2021). A site's number counts its element's sites in the structure's order.", "The gradients are those of the magnetic state, whose order, uneven filling of the orbitals or slight distortion can give a site a gradient or an asymmetry that the structure's symmetry forbids. Where it makes a site's atoms differ, the largest is given. An NQR line leaves out the hyperfine field of that order, which would split it.", "The remaining notes are on the crystal's structure and ground state.", "In our tests on oxides, the gap in r²SCAN with a U missed measured ones by 0.5 eV on average, and was about as often too wide as too narrow.", "r²SCAN+U can choose the wrong magnetic order, or give one to a crystal that really has none."], "caution": "The crystal's structure or ground state is in some doubt; see the notes after the results.", "values": {"sites": {"Y": {"Vzz_1e21_V_per_m2": -7.1, "asymmetry": 0.02}, "Al": {"Vzz_1e21_V_per_m2": 0.42, "asymmetry": 0.75, "Vzz_axis": "towards a neighbouring O", "isotope": "27Al", "quadrupole_coupling_size_MHz": 1.48, "highest_NQR_line_MHz": 0.409}, "Cr": {"Vzz_1e21_V_per_m2": 0.78, "asymmetry": 0.47, "isotope": "53Cr", "quadrupole_coupling_size_MHz": 2.84, "highest_NQR_line_MHz": 1.47}, "O1": {"Vzz_1e21_V_per_m2": 4.05, "asymmetry": 0.24, "isotope": "17O", "quadrupole_coupling_size_MHz": 2.51, "highest_NQR_line_MHz": 0.744}, "O2": {"Vzz_1e21_V_per_m2": 3.9, "asymmetry": 0.61, "isotope": "17O", "quadrupole_coupling_size_MHz": 2.42, "highest_NQR_line_MHz": 0.682}, "O3": {"Vzz_1e21_V_per_m2": 4.02, "asymmetry": 0.63, "isotope": "17O", "quadrupole_coupling_size_MHz": 2.49, "highest_NQR_line_MHz": 0.7}}}, "structure": {"cell": {"a": 5.217, "b": 5.436, "c": 9.102, "beta": 124.91}, "sites": [["Y", "4e", 0.265, 0.0611, 0.75], ["Al", "2a", 0, 0, 0], ["Cr", "2d", 0.5, 0, 0.5], ["O", "4e", 0.1481, 0.0293, 0.2442], ["O", "4e", 0.2447, 0.7068, 0.051], ["O", "4e", 0.3443, 0.1963, 0.049]], "relaxed_in": "r²SCAN+U (U = 1 eV on Cr)", "starting_structure": "a calculated one from the Open Quantum Materials Database"}, "ground_state": {"method": "r²SCAN+U", "program": "dft", "energy_above_hull_meV_per_atom": 3, "magnetic_order": "antiferromagnetic", "kind_of_order_is_decided_in_this_method": false}, "notes_on_the_results": {"notes": ["By Löwdin's projections, Al's p orbital along the axis of Vzz holds 0.46 electrons, and the two across it 0.46 each on average. These counts move charge from anions to cations, so they compare only between sites with like neighbours, and to about 0.03 electron. In our tests an imbalance of under 0.2 electron followed the gradient poorly.", "The remaining notes are on the crystal's structure and ground state.", "The magnetic order is undecided, since the lowest states are too close to rank with confidence.", "The gap depends on the order: in r²SCAN+U and on the same k-points, another state, with a net moment of 3.0 μB per formula unit, has a gap that is 0.23 eV narrower."]}, "run_times": {"this_property": ["r²SCAN+U single point with electric field gradients (40 atoms, 96 k-points, spin-polarised): 41 s on 16 vCPUs (AMD EPYC).", "r²SCAN+U single point (40 atoms, 96 k-points, spin-polarised): 72 s on 16 vCPUs (AMD EPYC).", "Together these used 30 vCPU-minutes."]}}